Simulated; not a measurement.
{"formula": "NaCu2MnBr6", "space_group": "C2/c", "property": "electric field gradients and quadrupole couplings", "method": {"name": "r²SCAN+U+rVV10 (U = 1.7 eV on Mn)", "program": "dft", "known_error": "In our tests on 74 crystals, none a known magnet or with a U, 83 quadrupole couplings lay typically 10% from the measured ones, but small ones can be far off, and in four salts with nearly degenerate d orbitals Fe's Mössbauer splittings were mostly 1.6 to 3 times too large."}, "notes": ["The gradients are for atoms at rest. Vzz is the tensor's principal value of largest size. A coupling is the size of eQVzz/h, for the isotope's tabulated quadrupole moment Q (Stone, IAEA, INDC(NDS)-0833, 2021). A site's number counts its element's sites in the structure's order.", "The gradients are those of the magnetic state, whose order, uneven filling of the orbitals or slight distortion can give a site a gradient or an asymmetry that the structure's symmetry forbids. Where it makes a site's atoms differ, the largest is given. An NQR line leaves out the hyperfine field of that order, which would split it.", "The remaining notes are on the crystal's structure and ground state.", "r²SCAN binds monovalent Cu in halides too weakly against divalent Cu and the metal, by 0.3 to 0.5 eV for each Cu atom in our tests against measurement. So it makes the real CuCl, CuBr and CuI unstable, and halides with less Cu too stable.", "r²SCAN+U+rVV10 can choose the wrong magnetic order, or give one to a crystal that really has none."], "caution": "The crystal's structure or ground state is in some doubt; see the notes after the results.", "values": {"sites": {"Na": {"Vzz_1e21_V_per_m2": 0.19, "asymmetry": 0.75, "isotope": "23Na", "quadrupole_coupling_size_MHz": 0.488, "highest_NQR_line_MHz": 0.266}, "Cu": {"Vzz_1e21_V_per_m2": 2.6, "asymmetry": 0.52, "Vzz_axis": "at 87° to its shortest bond (to Br)", "isotope": "63Cu", "quadrupole_coupling_size_MHz": 13.8, "highest_NQR_line_MHz": 7.22}, "Mn": {"Vzz_1e21_V_per_m2": -2.57, "asymmetry": 0.22, "isotope": "55Mn", "quadrupole_coupling_size_MHz": 20.5, "highest_NQR_line_MHz": 6.1}, "Br1": {"Vzz_1e21_V_per_m2": 22.5, "asymmetry": 0.74, "isotope": "79Br", "quadrupole_coupling_size_MHz": 168, "highest_NQR_line_MHz": 91.3}, "Br2": {"Vzz_1e21_V_per_m2": 21.3, "asymmetry": 0.42, "isotope": "79Br", "quadrupole_coupling_size_MHz": 159, "highest_NQR_line_MHz": 81.8}, "Br3": {"Vzz_1e21_V_per_m2": -27.0, "asymmetry": 0.26, "isotope": "79Br", "quadrupole_coupling_size_MHz": 201, "highest_NQR_line_MHz": 102}}}, "structure": {"cell": {"a": 12.531, "b": 12.147, "c": 6.839, "beta": 100.05}, "sites": [["Na", "4e", 0, 0.0852, 0.25], ["Cu", "8f", 0.1746, 0.4151, 0.2936], ["Mn", "4e", 0, 0.74, 0.25], ["Br", "8f", 0.1203, 0.2556, 0.0998], ["Br", "8f", 0.1263, 0.0976, 0.6414], ["Br", "8f", 0.1309, 0.4136, 0.6238]], "relaxed_in": "r²SCAN+U+rVV10 (U = 1.7 eV on Mn)", "starting_structure": "a calculated one from the Alexandria database"}, "ground_state": {"method": "r²SCAN+U+rVV10", "program": "dft", "energy_above_hull_meV_per_atom": 52, "magnetic_order": "ferrimagnetic"}, "notes_on_the_results": {"notes": ["By Löwdin's projections, Cu's d orbitals hold 9.69 electrons, and dxy + dx²−y² − (dxz + dyz)/2 − dz² is +0.04, with z along the axis of Vzz. These counts move charge from anions to cations, so they compare only between sites with like neighbours, and to about 0.03 electron. A positive imbalance makes Vzz more positive, but uneven p orbitals, which aren't counted, often outweigh it.", "At Na, Mn, Br1, Br2 and Br3, a coarser mesh of k-points may change the gradient by up to a quarter, or by 0.04 × 10²¹ V/m² where it is small.", "The remaining notes are on the crystal's structure and ground state.", "The electrons with a U may settle in several states, and this is the lowest that a search found in this cell.", "The crystal comes out as a metal with its U, which suits insulators: a U favours moments, and an order of charges or orbitals that would open a gap can be missed."]}, "run_times": {"this_property": ["r²SCAN+U+rVV10 single point with electric field gradients, 2 runs (20 atoms, spin-polarised): 2.7 min (196 k-points) and 3.6 min (405 k-points) on 16 vCPUs (Intel Xeon).", "r²SCAN+U+rVV10 single point (20 atoms, 192 k-points, spin-polarised): 3.7 min on 16 vCPUs (Intel Xeon).", "Together these used 2.7 vCPU-hours."]}}